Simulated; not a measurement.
{"material": "Ba₀.₅Sr₀.₅ZrO₃/SrZrO₃ on Ba₀.₅Sr₀.₅ZrO₃(001)", "family": "junctions of perovskite oxides", "design": {"substrate": "Ba0.5Sr0.5ZrO3", "face": "001", "first": "Ba0.5Sr0.5ZrO3", "second": "SrZrO3"}, "junction": "Ba₀.₅Sr₀.₅ZrO₃/SrZrO₃ on Ba₀.₅Sr₀.₅ZrO₃(001)", "structure": "perovskite", "substrate": "Ba₀.₅Sr₀.₅ZrO₃", "face": "(001)", "method": {"program": "dft", "version": "0.2.0 for most permittivities and relaxations of superlattices", "settings": "PAW at 520 eV. Each layer is relaxed in r²SCAN as a strained bulk crystal. Its band edges are those of a dielectric-dependent hybrid, which is PBE0 with its share of exact exchange set once to the inverse of the layer's electronic permittivity in r²SCAN. r²SCAN adds the shifts from a finer k-mesh and from spin–orbit coupling. The potentials at the atoms of an r²SCAN superlattice line up the two layers, whose middles are held while the interfaces relax, and the barriers are the mean of its two interfaces'."}, "check_against_measurements": {"summary": "The barrier for holes was compared with five measured junctions (Schafranek et al., 2011; Treske et al., 2015; Baniecki et al., 2017; Kim et al., 2019; Hoffmann et al., 2026), which are too few for a verdict. Two of the five are photoemission values that their authors think 0.3 and 0.4 eV too small, and two more junctions were left out since laboratories disagree. Its mean error was 0.58 eV in a value, more than the measured values' mean size of 0.34 eV, and 0.43 eV in a change between two junctions, which beats predicting no change (0.73 eV) only through one of the five. Two barriers calculated as 1.1 eV were measured as 0.16 and 0.30 eV, and one calculated as −0.54 eV as 0.15 eV. HSE06, which hadn't been chosen beforehand, did better on the same five, with 0.37 eV in a value and 0.16 eV in a change. The barrier for electrons did worse than predicting no change, with a mean error of 1.2 eV on six junctions, whose values were derived from valence offsets and gaps, or from tunnelling fits that their authors call underestimates (Kim et al., 2017 and 2019; Cho et al., 2021). Alloys and the gaps are unchecked.", "properties": {"barrier for holes": {"bar": "missed, with too few cases, an error in a change of 0.43 eV, against a bar of 0.35 and 0.73 for predicting no change, and an error in a value of 0.58 eV, against a bar of 0.17", "least_change_taken_as_resolved": "0.75 eV"}}, "failed": {"barrier for electrons": "an error in a change of 0.83 eV, against a bar of 0.13 and 0.27 for predicting no change"}}, "warnings": "An alloy is one small ordered cell, the interfaces are undoped, and the atoms don't vibrate. Whether a layer could be grown, or would relax its strain, separate or take another structure, is untested. Each bulk layer keeps a centre of inversion, so a ferroelectric is calculated unpolarised. The superlattice's free planes can polarise. In five junctions with a titanate, barring their moves in the plane changed the r²SCAN line-up by up to 0.05 eV. Relaxed in the DFT code's r²SCAN, eleven alloys' lattice constants lay from 0.1% below to 0.8% above the interpolated ones, so an alloy's strains can be out by that much. Two B cations in equal amounts are in rock-salt order, whose gap may be far from a random alloy's. The layers share an AO plane at one interface and a BO₂ plane at the other, and the barriers are the mean of the two. Those planes leave no charge even where the cations' valences differ, so any electron gas is left out.", "definitions": "The barrier for electrons is the second layer's conduction edge less the first's, and that for holes is the first's valence edge less the second's. Of the four methods, the last is the result, and the only one that the check against measurements speaks of. The substrate only sets the lattice in the plane. Strain is positive under tension, against a lattice that in an alloy is interpolated linearly between calculated ones.", "barriers_from_the_first_layer_into_the_second_eV": {"r²SCAN": {"electrons": 0.253, "holes": 0.04}, "HSE06": {"electrons": 0.284, "holes": 0.052}, "dielectric-dependent hybrid": {"electrons": 0.307, "holes": 0.097}, "that hybrid with spin–orbit coupling": {"electrons": 0.297, "holes": 0.097}}, "calculated_alignment": "between straddling and staggered, as one barrier is under 0.1 eV", "layers": [{"material": "Ba₀.₅Sr₀.₅ZrO₃", "is_an_ordered_model_of_an_alloy": true, "strains_along_the_cell_vectors_in_the_plane_percent": [0.0, 0.0], "principal_strains_in_the_plane_percent": [0.0, 0.0], "strain_along_the_growth_percent": 0.06, "mean_bonds_A": {"Zr–O": 2.102}, "mean_B_O_B_angles_degrees": {"in the plane": 164.9, "across the plane": 162.2}, "electronic_permittivity_r2scan": 4.37, "share_of_exact_exchange": 0.229, "orbitals_of_the_edges_r2scan": {"valence": {"O 2p": 0.995}, "conduction": {"O 2p": 0.019, "Zr 4d": 0.981}}, "gap_eV": {"r²SCAN": 3.962, "HSE06": 4.942, "dielectric-dependent hybrid": 5.503, "that hybrid with spin–orbit coupling": 5.496}, "structure_before_relaxing_A": {"symbols": ["O", "O", "O", "O", "O", "O", "O", "O", "O", "O", "O", "O", "Zr", "Zr", "Zr", "Zr", "Ba", "Sr", "Ba", "Sr"], "cell": [[5.88, 0.0, 0.0], [0.0, 5.88, 0.0], [0.0, 0.0, 8.315]], "positions": [[1.323, 1.617, -0.207889], [4.263, 1.323, 0.207889], [1.617, 4.557, -0.207889], [4.557, 4.263, 0.207889], [0.29398, 0.0, 2.07875], [2.64602, 2.94, 2.07875], [1.323, 1.617, 4.365389], [4.263, 1.323, 3.949611], [1.617, 4.557, 4.365389], [4.557, 4.263, 3.949611], [-0.29398, 0.0, 6.23625], [3.23398, 2.94, 6.23625], [0.0, 0.0, 0.0], [2.94, 2.94, 0.0], [0.0, 0.0, 4.1575], [2.94, 2.94, 4.1575], [2.94, 0.0, 2.07875], [0.0, 2.94, 2.07875], [2.94, 0.0, 6.23625], [0.0, 2.94, 6.23625]]}, "structure_after_relaxing_A": {"symbols": ["O", "O", "O", "O", "O", "O", "O", "O", "O", "O", "O", "O", "Zr", "Zr", "Zr", "Zr", "Ba", "Sr", "Ba", "Sr"], "cell": [[5.88, 0.0, 0.0], [0.0, 5.88, 0.0], [0.0, 0.0, 8.320197]], "positions": [[1.317012, 1.623111, 8.009708], [4.28712, 1.347071, 0.016432], [1.59288, 4.532929, 8.303765], [4.562988, 4.256889, 0.31049], [0.19036, 0.260684, 2.080049], [2.66041, 2.770754, 2.080049], [1.317012, 1.623111, 4.470588], [4.28712, 1.347071, 4.143666], [1.59288, 4.532929, 4.176531], [4.562988, 4.256889, 3.849609], [5.68964, -0.260684, 6.240148], [3.21959, 3.109246, 6.240148], [-0.0, 0.0, 0.0], [2.94, 2.94, 0.0], [-0.0, 0.0, 4.160099], [2.94, 2.94, 4.160099], [2.973839, -0.037858, 2.080049], [0.04329, 2.884659, 2.080049], [2.906161, 0.037858, 6.240148], [-0.04329, 2.995341, 6.240148]]}}, {"material": "SrZrO₃", "is_an_ordered_model_of_an_alloy": false, "strains_along_the_cell_vectors_in_the_plane_percent": [1.17, 1.17], "principal_strains_in_the_plane_percent": [1.17, 1.17], "strain_along_the_growth_percent": -0.83, "mean_bonds_A": {"Zr–O": 2.11}, "mean_B_O_B_angles_degrees": {"in the plane": 157.6, "across the plane": 154.2}, "electronic_permittivity_r2scan": 4.25, "share_of_exact_exchange": 0.236, "orbitals_of_the_edges_r2scan": {"valence": {"O 2p": 0.983, "Zr 5s": 0.005, "Sr 5s": 0.006}, "conduction": {"O 2p": 0.021, "Zr 4d": 0.979}}, "gap_eV": {"r²SCAN": 4.256, "HSE06": 5.277, "dielectric-dependent hybrid": 5.907, "that hybrid with spin–orbit coupling": 5.891}, "structure_before_relaxing_A": {"symbols": ["O", "O", "O", "O", "O", "O", "O", "O", "O", "O", "O", "O", "Zr", "Zr", "Zr", "Zr", "Sr", "Sr", "Sr", "Sr"], "cell": [[5.88, 0.0, 0.0], [0.0, 5.88, 0.0], [0.0, 0.0, 8.162831]], "positions": [[1.323, 1.617, -0.204056], [4.263, 1.323, 0.204056], [1.617, 4.557, -0.204056], [4.557, 4.263, 0.204056], [0.294021, 0.0, 2.040708], [2.645979, 2.94, 2.040708], [1.323, 1.617, 4.285471], [4.263, 1.323, 3.877359], [1.617, 4.557, 4.285471], [4.557, 4.263, 3.877359], [-0.294021, 0.0, 6.122123], [3.234021, 2.94, 6.122123], [0.0, 0.0, 0.0], [2.94, 2.94, 0.0], [0.0, 0.0, 4.081415], [2.94, 2.94, 4.081415], [2.94, 0.0, 2.040708], [0.0, 2.94, 2.040708], [2.94, 0.0, 6.122123], [0.0, 2.94, 6.122123]]}, "structure_after_relaxing_A": {"symbols": ["O", "O", "O", "O", "O", "O", "O", "O", "O", "O", "O", "O", "Zr", "Zr", "Zr", "Zr", "Sr", "Sr", "Sr", "Sr"], "cell": [[5.88, 0.0, 0.0], [0.0, 5.88, 0.0], [0.0, 0.0, 8.151467]], "positions": [[1.293815, 1.647923, 7.824431], [4.233815, 1.292077, 0.327036], [1.646185, 4.587923, 7.824431], [4.586185, 4.232077, 0.327036], [0.453363, 0.107656, 2.037867], [2.486637, 3.047656, 2.037867], [1.293815, 1.647923, 4.40277], [4.233815, 1.292077, 3.748697], [1.646185, 4.587923, 4.40277], [4.586185, 4.232077, 3.748697], [5.426637, -0.107656, 6.1136], [3.393363, 2.832344, 6.1136], [-0.0, 0.0, -0.0], [2.94, 2.94, -0.0], [0.0, 0.0, 4.075733], [2.94, 2.94, 4.075733], [2.977904, -0.164767, 2.037867], [-0.037904, 2.775233, 2.037867], [2.902096, 0.164767, 6.1136], [0.037904, 3.104767, 6.1136]]}}], "superlattice": {"thicknesses_A": {"Ba₀.₅Sr₀.₅ZrO₃": 22.9, "SrZrO₃": 26.5}, "atoms_held": [1, 3, 6, 8, 11, 14, 17, 20, 23, 26, 29, 31, 34, 36, 39, 42, 45, 48, 51, 53, 56, 59, 63, 66, 70, 73, 76, 79, 82, 85, 89, 92, 95, 98, 102, 105, 108, 111, 115, 118], "structure_before_relaxing_A": {"symbols": ["O", "O", "O", "O", "O", "O", "O", "O", "O", "O", "O", "O", "O", "O", "O", "O", "O", "O", "O", "O", "O", "O", "O", "O", "O", "O", "O", "O", "O", "O", "O", "O", "O", "Zr", "Zr", "Zr", "Zr", "Zr", "Zr", "Zr", "Zr", "Zr", "Zr", "Zr", "Ba", "Ba", "Ba", "Sr", "Sr", "Sr", "Ba", "Ba", "Sr", "Sr", "Sr", "O", "O", "O", "O", "O", "O", "O", "O", "O", "O", "O", "O", "O", "O", "O", "O", "O", "O", "O", "O", "O", "O", "O", "O", "O", "O", "O", "O", "O", "O", "O", "O", "O", "O", "O", "O", "O", "O", "O", "Zr", "Zr", "Zr", "Zr", "Zr", "Zr", "Zr", "Zr", "Zr", "Zr", "Zr", "Zr", "Zr", "Sr", "Sr", "Sr", "Sr", "Sr", "Sr", "Sr", "Sr", "Sr", "Sr", "Sr", "Sr", "Sr"], "cell": [[5.88, 0.0, 0.0], [0.0, 5.88, 0.0], [0.0, 0.0, 49.37281]], "positions": [[1.317012, 1.623111, 49.06232], [1.317012, 1.623111, 8.009708], [1.317012, 1.623111, 16.329905], [4.28712, 1.347071, 8.336629], [4.28712, 1.347071, 16.656826], [1.59288, 4.532929, 49.356377], [1.59288, 4.532929, 8.303765], [1.59288, 4.532929, 16.623962], [4.562988, 4.256889, 8.630687], [4.562988, 4.256889, 16.950884], [0.19036, 0.260684, 2.080049], [0.19036, 0.260684, 10.400246], [0.19036, 0.260684, 18.720443], [2.66041, 2.770754, 2.080049], [2.66041, 2.770754, 10.400246], [2.66041, 2.770754, 18.720443], [1.317012, 1.623111, 4.470588], [1.317012, 1.623111, 12.790785], [1.317012, 1.623111, 21.110982], [4.28712, 1.347071, 4.143666], [4.28712, 1.347071, 12.463863], [4.28712, 1.347071, 20.78406], [1.59288, 4.532929, 4.176531], [1.59288, 4.532929, 12.496728], [1.59288, 4.532929, 20.816925], [4.562988, 4.256889, 3.849609], [4.562988, 4.256889, 12.169806], [4.562988, 4.256889, 20.490003], [5.68964, 5.619316, 6.240148], [5.68964, 5.619316, 14.560345], [3.21959, 3.109246, 6.240148], [3.21959, 3.109246, 14.560345], [3.21959, 3.109246, 22.880542], [0.0, 0.0, -0.0], [0.0, 0.0, 8.320197], [0.0, 0.0, 16.640394], [2.94, 2.94, 8.320197], [2.94, 2.94, 16.640394], [0.0, 0.0, 4.160099], [0.0, 0.0, 12.480296], [0.0, 0.0, 20.800493], [2.94, 2.94, 4.160099], [2.94, 2.94, 12.480296], [2.94, 2.94, 20.800493], [2.973839, 5.842142, 2.080049], [2.973839, 5.842142, 10.400246], [2.973839, 5.842142, 18.720443], [0.04329, 2.884659, 2.080049], [0.04329, 2.884659, 10.400246], [0.04329, 2.884659, 18.720443], [2.906161, 0.037858, 6.240148], [2.906161, 0.037858, 14.560345], [5.83671, 2.995341, 6.240148], [5.83671, 2.995341, 14.560345], [5.83671, 2.995341, 22.880542], [1.293815, 1.647923, 24.591373], [1.293815, 1.647923, 32.74284], [1.293815, 1.647923, 40.894307], [4.233815, 1.292077, 25.245445], [4.233815, 1.292077, 33.396912], [4.233815, 1.292077, 41.548379], [4.233815, 1.292077, 0.327036], [1.646185, 4.587923, 24.591373], [1.646185, 4.587923, 32.74284], [1.646185, 4.587923, 40.894307], [4.586185, 4.232077, 25.245445], [4.586185, 4.232077, 33.396912], [4.586185, 4.232077, 41.548379], [4.586185, 4.232077, 0.327036], [0.453363, 0.107656, 26.956276], [0.453363, 0.107656, 35.107743], [0.453363, 0.107656, 43.25921], [2.486637, 3.047656, 26.956276], [2.486637, 3.047656, 35.107743], [2.486637, 3.047656, 43.25921], [1.293815, 1.647923, 29.321179], [1.293815, 1.647923, 37.472646], [1.293815, 1.647923, 45.624113], [4.233815, 1.292077, 28.667106], [4.233815, 1.292077, 36.818573], [4.233815, 1.292077, 44.97004], [1.646185, 4.587923, 29.321179], [1.646185, 4.587923, 37.472646], [1.646185, 4.587923, 45.624113], [4.586185, 4.232077, 28.667106], [4.586185, 4.232077, 36.818573], [4.586185, 4.232077, 44.97004], [5.426637, 5.772344, 22.880542], [5.426637, 5.772344, 31.032009], [5.426637, 5.772344, 39.183476], [5.426637, 5.772344, 47.334943], [3.393363, 2.832344, 31.032009], [3.393363, 2.832344, 39.183476], [3.393363, 2.832344, 47.334943], [0.0, 0.0, 24.918409], [0.0, 0.0, 33.069876], [0.0, 0.0, 41.221343], [2.94, 2.94, 24.918409], [2.94, 2.94, 33.069876], [2.94, 2.94, 41.221343], [2.94, 2.94, 0.0], [0.0, 0.0, 28.994142], [0.0, 0.0, 37.145609], [0.0, 0.0, 45.297076], [2.94, 2.94, 28.994142], [2.94, 2.94, 37.145609], [2.94, 2.94, 45.297076], [2.977904, 5.715233, 26.956276], [2.977904, 5.715233, 35.107743], [2.977904, 5.715233, 43.25921], [5.842096, 2.775233, 26.956276], [5.842096, 2.775233, 35.107743], [5.842096, 2.775233, 43.25921], [2.902096, 0.164767, 22.880542], [2.902096, 0.164767, 31.032009], [2.902096, 0.164767, 39.183476], [2.902096, 0.164767, 47.334943], [0.037904, 3.104767, 31.032009], [0.037904, 3.104767, 39.183476], [0.037904, 3.104767, 47.334943]]}, "structure_after_relaxing_A": {"symbols": ["O", "O", "O", "O", "O", "O", "O", "O", "O", "O", "O", "O", "O", "O", "O", "O", "O", "O", "O", "O", "O", "O", "O", "O", "O", "O", "O", "O", "O", "O", "O", "O", "O", "Zr", "Zr", "Zr", "Zr", "Zr", "Zr", "Zr", "Zr", "Zr", "Zr", "Zr", "Ba", "Ba", "Ba", "Sr", "Sr", "Sr", "Ba", "Ba", "Sr", "Sr", "Sr", "O", "O", "O", "O", "O", "O", "O", "O", "O", "O", "O", "O", "O", "O", "O", "O", "O", "O", "O", "O", "O", "O", "O", "O", "O", "O", "O", "O", "O", "O", "O", "O", "O", "O", "O", "O", "O", "O", "O", "Zr", "Zr", "Zr", "Zr", "Zr", "Zr", "Zr", "Zr", "Zr", "Zr", "Zr", "Zr", "Zr", "Sr", "Sr", "Sr", "Sr", "Sr", "Sr", "Sr", "Sr", "Sr", "Sr", "Sr", "Sr", "Sr"], "cell": [[5.88, 0.0, 0.0], [0.0, 5.88, 0.0], [0.0, 0.0, 49.37281]], "positions": [[1.349456, 1.607354, 49.060113], [1.317012, 1.623111, 8.009708], [1.315542, 1.616457, 16.341761], [4.28712, 1.347071, 8.336629], [4.297124, 1.355674, 16.723281], [1.649703, 4.571838, 49.112703], [1.59288, 4.532929, 8.303765], [1.591631, 4.529597, 16.565433], [4.562988, 4.256889, 8.630687], [4.555961, 4.253839, 16.945413], [0.263902, 0.170604, 2.083574], [0.19036, 0.260684, 10.400246], [0.255676, 0.184357, 18.727126], [2.582777, 2.869224, 2.077657], [2.66041, 2.770754, 10.400246], [2.596005, 2.862876, 18.732188], [1.315153, 1.610248, 4.463047], [1.317012, 1.623111, 12.790785], [1.34683, 1.615852, 21.126489], [4.295591, 1.354081, 4.060255], [4.28712, 1.347071, 12.463863], [4.286116, 1.328525, 20.639595], [1.582443, 4.520795, 4.264088], [1.59288, 4.532929, 12.496728], [1.654735, 4.579036, 21.065969], [4.550313, 4.253332, 3.86223], [4.562988, 4.256889, 12.169806], [4.622497, 4.219698, 20.481003], [5.66399, 5.63837, 6.242615], [5.68964, 5.619316, 14.560345], [3.233637, 3.076628, 6.238532], [3.21959, 3.109246, 14.560345], [3.372093, 2.90035, 22.860291], [0.005223, 0.010725, -0.004268], [0.0, 0.0, 8.320197], [0.001887, -0.019897, 16.646619], [2.94, 2.94, 8.320197], [2.924987, 2.93979, 16.645739], [-0.000453, -0.020346, 4.159836], [0.0, 0.0, 12.480296], [0.007536, 0.010856, 20.819922], [2.923811, 2.93671, 4.159672], [2.94, 2.94, 12.480296], [2.97214, 2.95125, 20.81418], [2.968829, 5.823798, 2.077418], [2.973839, 5.842142, 10.400246], [2.973809, 5.823873, 18.733435], [-0.003112, 2.827742, 2.117908], [0.04329, 2.884659, 10.400246], [0.004743, 2.828707, 18.692788], [2.91024, 0.041641, 6.241593], [2.906161, 0.037858, 14.560345], [5.842571, 3.000344, 6.241182], [5.83671, 2.995341, 14.560345], [5.91663, 3.080062, 22.827167], [1.293496, 1.651454, 24.561488], [1.293815, 1.647923, 32.74284], [1.294849, 1.646341, 40.889967], [4.231352, 1.288227, 25.195421], [4.233815, 1.292077, 33.396912], [4.23483, 1.291915, 41.549668], [4.289876, 1.330852, 0.18718], [1.657522, 4.598916, 24.59187], [1.646185, 4.587923, 32.74284], [1.645851, 4.586917, 40.896854], [4.589892, 4.232759, 25.241935], [4.586185, 4.232077, 33.396912], [4.58596, 4.231885, 41.549357], [4.617742, 4.217976, 0.334326], [0.450427, 0.117662, 26.942199], [0.453363, 0.107656, 35.107743], [0.453014, 0.115202, 43.259757], [2.490356, 3.038486, 26.943638], [2.486637, 3.047656, 35.107743], [2.485275, 3.036997, 43.258283], [1.295108, 1.647721, 29.315426], [1.293815, 1.647923, 37.472646], [1.29328, 1.646998, 45.637254], [4.234835, 1.291055, 28.657194], [4.233815, 1.292077, 36.818573], [4.230911, 1.285786, 44.997779], [1.648021, 4.588102, 29.308001], [1.646185, 4.587923, 37.472646], [1.654356, 4.593945, 45.60995], [4.588673, 4.23099, 28.657305], [4.586185, 4.232077, 36.818573], [4.587633, 4.230271, 44.955292], [5.456832, 5.734087, 22.856124], [5.430285, 5.773437, 31.026615], [5.426637, 5.772344, 39.183476], [5.448076, 5.7317, 47.336612], [3.391614, 2.834092, 31.027148], [3.393363, 2.832344, 39.183476], [3.376108, 2.88878, 47.332478], [0.009466, -0.010657, 24.900795], [0.0, 0.0, 33.069876], [0.000437, -0.000175, 41.221276], [2.940216, 2.94034, 24.901799], [2.94, 2.94, 33.069876], [2.940225, 2.938963, 41.221205], [2.968966, 2.952028, 0.001387], [0.001895, -0.000518, 28.985198], [0.0, 0.0, 37.145609], [0.005177, -0.009247, 45.296997], [2.94203, 2.938618, 28.985099], [2.94, 2.94, 37.145609], [2.937828, 2.941289, 45.296255], [2.982878, 5.714105, 26.937362], [2.977904, 5.715233, 35.107743], [2.979667, 5.715542, 43.26327], [5.844139, 2.77166, 26.941996], [5.842096, 2.775233, 35.107743], [5.841477, 2.772711, 43.259743], [2.921079, 0.156269, 22.85914], [2.902081, 0.163047, 31.026104], [2.902096, 0.164767, 39.183476], [2.915632, 0.161541, 47.332646], [0.039042, 3.103164, 31.026655], [0.037904, 3.104767, 39.183476], [0.035412, 3.084681, 47.365912]]}}, "run_times": ["r²SCAN relaxation of a strained layer in the DFT code, 4 runs (20 atoms): 37 to 77 s each on 16 vCPUs (AMD EPYC, Intel Xeon).", "r²SCAN bands and permittivity of a strained layer in the DFT code, 2 runs (20 atoms): 72 to 117 s each on 16 vCPUs (AMD EPYC).", "r²SCAN, HSE06, dielectric-dependent hybrid and spin–orbit levels of a strained layer in the DFT code, 2 runs (20 atoms): 147 to 184 s each on 16 vCPUs (AMD EPYC).", "r²SCAN relaxation of the superlattice (120 atoms): 237 s on 16 vCPUs (AMD EPYC)."]}